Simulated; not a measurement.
{"formula": "Ba2Ga4AlGe3", "space_group": "P-4m2", "property": "optical response and colour of a metal", "method": {"name": "r²SCAN", "program": "dft", "known_error": "In our tests on 21 metals, its reflectance near 633 nm missed the measured one by 4 percentage points in the median, but by 19 to 28 in copper, TiN and AuAl₂, and in an earlier test by 38 in VN."}, "notes": ["The spectrum is that of independent particles, without local fields or spin–orbit coupling. The free electrons' damping isn't calculated, but taken as 0.1 eV. The transitions between bands are smeared by 0.1 eV, and their lifetimes, which would smooth peaks and dips, are left out.", "A reflectance is a flat surface's at normal incidence, and the colour is that of its mirror reflection in daylight. They and ε are means over polarisations. The film is free-standing and has that mean ε, and the sunlight is AM1.5G. The sphere is far smaller than the wavelength, and a value for a range is a mean over photon energy. The dip is the lowest clear local minimum from 390 to 750 nm, and its place is only rough.", "The lowest plasmon is taken as the first energy at which ε₁ rises through zero with an ε₂ under 2, or under 5 if that zero is sharp. The strongest peak of energy loss can lie far higher. Over 8 eV ε₁ often grazes zero, so the plasmon can be many eV wide, and another zero could have counted. Its energy hasn't been tested against measurement."], "values": {"unscreened_plasma_energy_of_free_electrons_eV": 4.68, "least_unscreened_plasma_energy_over_polarisations_eV": 1.43, "polarisation_of_plasmon_and_onset": "across c", "lowest_plasmon_eV": 12.39, "interband_onset_eV": null, "reflectance_percent": {"450 nm": 61, "550 nm": 58, "633 nm": 56, "650 nm": 56}, "permittivity_at_633_nm": {"ε1": 5.0, "ε2": 23}, "dip_in_reflectance": {"wavelength_nm": 630, "reflectance_percent": 56}, "interband_ε2": {"0.5 eV": 47, "0.75 eV": 39, "1 eV": 31, "1.25 eV": 23, "1.5 eV": 22, "2 eV": 24, "3 eV": 18, "5 eV": 6.3}, "colour_CIELAB": {"L*": 81, "a*": -1, "b*": -2, "C*": 3}, "sunlight_absorbed_by_an_opaque_piece_percent": 38, "daylight_through_a_10_nm_film_percent": 16, "width_of_hyperbolic_range_eV": 0.02, "absorption_of_a_small_sphere_in_water_um2_per_um3": {"400 to 700 nm": 11, "700 to 1350 nm": 4.2}, "mean_interband_ε2_from_800_to_2500_nm": 31}, "structure": {"cell": {"a": 4.759, "c": 10.144}, "sites": [["Ba", "2g", 0, 0.5, 0.2488], ["Ga", "1a", 0, 0, 0], ["Ga", "1b", 0.5, 0.5, 0], ["Ga", "2g", 0, 0.5, 0.6223], ["Al", "1c", 0.5, 0.5, 0.5], ["Ge", "1d", 0, 0, 0.5], ["Ge", "2g", 0, 0.5, 0.8792]], "relaxed_in": "r²SCAN", "starting_structure": "a calculated one from the Alexandria database"}, "ground_state": {"method": "r²SCAN", "program": "dft", "energy_above_hull_meV_per_atom": 102, "magnetic_order": "none"}, "notes_on_the_results": {"notes": ["The free electrons' plasma energy is 4.68 eV (5.6 across c and 1.4 along c). The plasmon is given for light polarised across c, where the crystal conducts best. With the transitions between bands, the lowest plasmon lies at 12.39 eV, where that polarisation's ε₁ rises through zero and ε₂, with the free electrons' part, is 0.35.", "Up to 8 eV, the mean ε₂ of the transitions between bands has a local peak of 27 at 2.3 eV. For light polarised across c, the ε₂ of the transitions between bands is already over 1 at 0.3 eV, the lowest energy that is looked at, so no onset is given. A clear window, in which it stays under 1 just above the plasmon, is looked for only where the plasmon lies under 5 eV.", "At 633 nm, by axis, ε is −2.6 + 23i across c and 20 + 25i along c. Depending on the polarisation, it reflects 58% across c and 53% along c, a contrast of 5 points.", "The absorption of a small sphere of it in water has no strong, clear peak between 0.5 and 5 eV, but rises to 74 μm² per μm³ by 5 eV. The sphere's plasmon needs ε₁ near −3.5 and a small ε₂.", "From 0.3 eV, the lowest energy that is looked at, to 2.73 eV, ε₁ is negative for one polarisation and positive for another. But to count as hyperbolic it has to be larger in size than ε₂ in both, and no such range is 0.05 eV wide. Within that stretch it comes nearest at 0.57 eV, where ε is −75 + 73i across c and 16 + 16i along c."]}, "run_times": {"this_property": ["r²SCAN single point with independent-particle optics (10 atoms, 294 k-points, 147-point k-mesh for the optics, 136 bands, k·p interpolation between the k-points): 90 s on 4 vCPUs (AMD EPYC)."]}}